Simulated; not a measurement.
{"formula": "La2W2O9", "space_group": "P-1", "property": "Seebeck coefficient against doping and temperature", "of": {"carriers": "electrons"}, "method": {"name": "Boltzmann equation at a constant relaxation time, on HSE06's bands with spin–orbit coupling, as our own script fitted them to its levels and r²SCAN's", "program": "The DFT code and BoltzTraP2 26.3.1"}, "notes": ["BoltzTraP2 interpolated the bands from 109 k-points that symmetry leaves distinct, and misses further points near the edges by about 1 meV.", "Each mass is that of one parabolic band with as many electrons and the same conductivity or Seebeck coefficient.", "The values without an axis are for grains of all orientations side by side. In so low a symmetry the axes are the conductivity's principal ones, which are found anew at each doping and temperature.", "While one sign of carrier conducts, the coefficient depends on how the relaxation time changes with energy, and not on its length. The second set of values has scattering in proportion to the density of states, which in doped crystals missed measurements by more, nearly always falling short, and sometimes had the wrong sign.", "The highest power factor is sought among the dopings of 10¹⁷ to 10²¹ per cm³ that give the coefficient the carriers' own sign, and leave the Fermi level within 0.5 eV of the gap.", "Doping only moves the Fermi level in the static crystal's bands, which is crude at 10²¹ per cm³. Phonon drag and polarons are left out, and whether the crystal can be so doped or so heated isn't calculated.", "The remaining notes are on the crystal's structure and ground state.", "In a wide-gap oxide of Ti, V, Nb, Ta, Mo or W, the gap in r²SCAN is typically 0 to 15% below the measured edge of absorption, by our tests."], "caution": "Some of these results are doubtful; see the notes after them.", "structure": {"cell": {"a": 7.048, "b": 7.292, "c": 7.304, "alpha": 70.42, "beta": 83.41, "gamma": 84.98}, "sites": [["La", "2i", 0.124, 0.4123, 0.2708], ["La", "2i", 0.3427, 0.8486, 0.742], ["W", "2i", 0.2219, 0.9385, 0.2711], ["W", "2i", 0.3435, 0.3543, 0.7971], ["O", "2i", 0.0091, 0.0955, 0.2288], ["O", "2i", 0.1581, 0.7459, 0.4909], ["O", "2i", 0.1545, 0.354, 0.65], ["O", "2i", 0.1818, 0.5282, 0.9038], ["O", "2i", 0.2275, 0.8181, 0.0887], ["O", "2i", 0.3127, 0.0899, 0.4166], ["O", "2i", 0.3564, 0.1973, 0.0544], ["O", "2i", 0.4786, 0.4649, 0.292], ["O", "2i", 0.4873, 0.1542, 0.7233]], "relaxed_in": "r²SCAN", "starting_structure": "a measured one from the Crystallography Open Database"}, "values": {"net_doping_per_cm3": [1e+18, 1e+19, 1e+20, 1e+21], "seebeck_coefficient_microvolt_per_K": {"300 K": [-661, -463, -268, -88], "600 K": [-715, -516, -318, -113], "900 K": [-734, -536, -337, -130]}, "seebeck_coefficient_with_scattering_by_density_of_states_microvolt_per_K": {"300 K": [-596, -398, -206, -42], "600 K": [-674, -476, -278, -82], "900 K": [-707, -509, -310, -107]}, "seebeck_coefficient_by_axis_microvolt_per_K": {"best conducting": {"300 K": [-655, -457, -262, -82], "600 K": [-710, -511, -313, -108], "900 K": [-730, -531, -332, -125]}, "second": {"300 K": [-671, -473, -278, -97], "600 K": [-723, -524, -326, -121], "900 K": [-741, -542, -343, -137]}, "third": {"300 K": [-663, -465, -269, -86], "600 K": [-714, -516, -317, -113], "900 K": [-735, -537, -338, -132]}}, "conductivity_over_relaxation_time_1e18_per_ohm_m_s": {"300 K": [0.0065, 0.064, 0.62, 4.6], "600 K": [0.0039, 0.039, 0.38, 3.0], "900 K": [0.0026, 0.026, 0.26, 2.1]}, "conductivity_over_relaxation_time_by_axis_1e18_per_ohm_m_s": {"best conducting": {"300 K": [0.011, 0.11, 1.0, 7.5], "600 K": [0.0063, 0.063, 0.61, 4.7], "900 K": [0.0042, 0.042, 0.41, 3.3]}, "second": {"300 K": [0.006, 0.06, 0.58, 4.6], "600 K": [0.0039, 0.039, 0.38, 3.1], "900 K": [0.0027, 0.027, 0.27, 2.2]}, "third": {"300 K": [0.0024, 0.024, 0.23, 1.7], "600 K": [0.0015, 0.015, 0.14, 1.1], "900 K": [0.001, 0.01, 0.098, 0.79]}}, "fermi_level_above_the_conduction_band_bottom_eV": {"300 K": [-0.14, -0.08, -0.02, 0.07], "600 K": [-0.34, -0.22, -0.1, 0.04], "900 K": [-0.56, -0.38, -0.2, 0.0]}, "conductivity_mass_in_electron_masses": {"300 K": [4.4, 4.4, 4.5, 6.1], "600 K": [7.3, 7.3, 7.5, 9.5], "900 K": [11, 11, 11, 13]}, "seebeck_mass_in_electron_masses": {"300 K": [3.7, 3.7, 3.6, 3.1], "600 K": [2.8, 2.8, 2.7, 2.1], "900 K": [2.2, 2.1, 2.1, 1.7]}, "highest_power_factor_over_relaxation_time_1e10_W_per_m_K2_s": {"300 K": 5.6, "600 K": 5.4, "900 K": 4.5}, "doping_at_that_power_factor_per_cm3": {"300 K": 3e+20, "600 K": 4e+20, "900 K": 5e+20}, "seebeck_coefficient_at_that_power_factor_microvolt_per_K": {"300 K": -175, "600 K": -197, "900 K": -201}, "gap_of_these_bands_eV": 4.49}, "ground_state": {"method": "r²SCAN", "program": "dft", "energy_above_hull_meV_per_atom": 0, "magnetic_order": "none"}, "notes_on_the_results": {"notes": ["The bands are r²SCAN's, corrected by a fit to HSE06's own levels at 37 k-points. Near the edges the fit misses a point that is left out of it by about 4 meV, on average.", "The bands have a gap of 4.49 eV, against a gap of 3.45 eV in r²SCAN with spin–orbit coupling. HSE06 places f bands only roughly, so these results would be unreliable if the narrow f bands of La lay near a band edge, which this calculation doesn't tell.", "Within 0.3 eV of their bottom, the conduction bands have minima at the zone-boundary point k = (0, 0.5, 0) (one valley). Here k is in the reciprocal axes of the conventional cell. Valleys with a barrier of under 15 meV between them count as one."], "on_the_method": {"known_error": "In our only tests with gaps over 1 eV in r²SCAN, on three oxides and TiCoSb, whose gaps reach 2.2 eV, it fell short of all 14 measured coefficients, typically by a third."}}, "run_times": {"this_property": ["r²SCAN+SOC single point with band energies, 4 runs (26 atoms, 36 k-points): from 53 s (bands at 7 k-points) to 63 s (bands at 61 k-points) on 16 vCPUs (AMD EPYC), summing to 3.9 min.", "Gaussian-process model of a hybrid's correction to the bands, 3 runs: 1 to 2 s each on 4 vCPUs (AMD EPYC), summing to 5 s.", "HSE06+SOC single point with band energies, 4 runs (26 atoms, 12 k-points, light settings): from 92 s (bands at 6 k-points) to 2.1 min (bands at 9 k-points) on 32 vCPUs (AMD EPYC), summing to 7.3 min.", "BoltzTraP2, band interpolation and Boltzmann transport (26 atoms, 21 bands, 109 irreducible k-points): 6 s on 4 vCPUs (AMD EPYC).", "BoltzTraP2, band interpolation and search for valleys (26 atoms, 21 bands, 109 irreducible k-points): 2 s on 4 vCPUs (AMD EPYC).", "Together these used 5.0 vCPU-hours."]}}